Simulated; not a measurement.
{"formula": "Sr6IrZn", "space_group": "C2/m", "property": "Bader charges", "method": {"name": "r²SCAN+rVV10, with Bader's analysis of the density", "program": "our DFT code", "known_error": "In our tests on over 100 crystals, our DFT code's and VASP's mean charges of an element differed by 0.01 e in the median, and by about 0.3 e at most, in perchlorates, where our DFT code's match a calculation with all the electrons."}, "notes": ["Sites are numbered by element in the order of the structure's list, and are given only where an element's atoms differ by 0.05 e or more.", "A Bader charge is not an oxidation state: in a salt it's usually smaller, and in an alloy it also counts how the atoms share the space.", "Our own script averages the atoms' charges, and gives any maximum of the density on a bond between two like atoms of a non-metal or metalloid to those atoms.", "Electrons between the atoms, as in an electride, count as an atom's unless the density has a maximum there.", "The values leave out spin–orbit coupling."], "values": {"mean_charges_e": {"Sr": 0.87, "Ir": -3.09, "Zn": -2.16}, "charges_of_unlike_sites_e": {"Sr1": 0.83, "Sr2": 0.9}, "mean_basin_volumes_Å3": {"Sr": 37.0, "Ir": 65.3, "Zn": 65.3}}, "structure": {"cell": {"a": 7.578, "b": 12.936, "c": 7.52, "beta": 106.99}, "sites": [["Sr", "4i", 0.249, 0, 0.7702], ["Sr", "8j", 0.2224, 0.1593, 0.2402], ["Ir", "2a", 0, 0, 0], ["Zn", "2d", 0, 0.5, 0.5]], "relaxed_in": "r²SCAN+rVV10", "starting_structure": "a calculated one from the Alexandria database"}, "ground_state": {"method": "r²SCAN+rVV10", "program": "our DFT code", "energy_above_hull_meV_per_atom": 71, "magnetic_order": "none"}, "run_times": {"this_property": ["Our DFT code, r²SCAN+rVV10 single point with Bader charges (8 atoms, 256 k-points): 15 s on 16 vCPUs (AMD EPYC)."]}}